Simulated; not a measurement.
{"material": "amorphous SiO₂/largely crystalline HfO₂ with an oxide layer of 50% Tc and 50% Yb", "family": "dipole layers between amorphous silica and largely crystalline hafnia", "design": {"dopant": "Tc", "codopant": "Yb", "share": 50}, "added_cations_1e14_per_cm2": {"Tc": 3.63, "Yb": 3.63}, "method": "Learned potentials made this structure. NEP89 quenched the two films, and PET-MAD relaxed them, and then, with every mass set to 25 u, melted the middle of the stack at 5000 K, held it at 3200 K for 4.5 ps, cooled it to 1400 K in 9 ps and then to 100 K, and relaxed it. r²SCAN in VASP at 420 eV (PAW, Γ point, dipole correction) then relaxed it for up to 12 steps, towards 0.12 eV/Å. Atoms tagged 0 stayed where the potentials put them, and those tagged 2 moved as one body. A threshold shift is the vacuum step of a blank, which is the same stack with a layer of HfO₂, less this stack's. The learned potential is poor for open 4f shells, so it melted Lu in place of Yb, and only the DFT relaxation tells the two apart. There Yb is trivalent, with its 4f electrons held in the core, so their levels are left out of the gap. In trials with Tc alone, no chain of bonds joined the silica to the hafnia in 8 of 11 cells. The shift of such a cell is that of two separate faces with the oxide between them, and not of a bonded gate stack. Our DFT code has no PAW file of Eu, Gd or Yb with 4f in the core, so VASP calculated these cells. The undoped ones are our DFT code's.", "check_against_measurements": "This method missed its check: for six elements, differences between mean shifts were 0.32 V off, where 0.25 was allowed and predicting no change gives 0.44. That supports a large change's direction, and not its size. The other quantities are unchecked. No measured shift was compared for Tc. No measured shift was compared for Yb.", "limits": "There is no silicon channel, gate metal or fixed charge, and the layer was put at the interface by hand. The potentials have no explicit long-range electrostatics. PET-MAD's energies favour large dipoles more than r²SCAN's do, so it probably exaggerates differences between layers. The slab's free faces can set its gap. The melt's height is fixed by an assumed volume for each oxide, which the added thickness mostly repeats.", "note": "This is one small glass. Its step scatters from glass to glass by 0.6 to 1.2 V, depending on the layer, so only the mean of many is a prediction. A state's shares are of its weight inside VASP's PAW spheres, and another division would give other shares.", "zero_of_the_shifts": "The blank only adds HfO₂ to HfO₂, which should shift nothing, yet its vacuum step lies 0.26 ± 0.05 V from that of the stack with no layer, for an unknown cause. So the zero of these shifts is unsure by about that much, and those from the blank were mostly more negative than the measured ones.", "r2SCAN": {"vacuum_step_hafnia_less_silica_eV": -1.009, "slab_gap_eV": 1.801, "highest_filled_state_shares": {"O": 0.95, "Si": 0.0, "Hf": 0.05, "Yb": 0.0, "Tc": 0.0}, "lowest_empty_state_shares": {"O": 0.37, "Si": 0.0, "Hf": 0.02, "Yb": 0.03, "Tc": 0.58}, "threshold_shift_V": -0.484, "largest_force_left_eV_per_angstrom": 0.346, "dopants": {"Tc": {"effective_coordination_number": 3.99, "oxygen_bond_angstrom": 1.722, "share_of_its_oxygens_on_Si": 0.0, "share_of_its_oxygens_on_Hf": 0.29}, "Yb": {"effective_coordination_number": 5.14, "oxygen_bond_angstrom": 2.196, "share_of_its_oxygens_on_Si": 0.26, "share_of_its_oxygens_on_Hf": 0.37}}, "Si_O_Si_bridges": 45, "oxygens_on_one_Si": 6, "O_O_bonds": 0}, "HSE06_on_that_structure": {"slab_gap_eV": 2.783}, "structure_from_the_learned_potentials": {"cell_angstrom": [10.5, 10.5, 31.0], "elements": "O Si Si O O Si Si O O Si O O Si O O O O O Si O O O O O O O O O Si O O Si O O O Si Si O O O Si O O O Si O O Si O O Si Si Si O Si O O O O Si O O Si Si Si O Si Si O O O O Hf Hf O Hf Hf O O O Hf Hf O O O O O O O O O O Hf O O O Hf Hf Hf O O O O O O Hf O Hf O O O O O O O O O Hf Hf Hf O O O Hf O O O Hf O O Hf Hf Hf O O Hf O O Hf O O Hf O Hf O O O Yb O O O O Yb O Yb Tc O O O O O Tc O Tc Yb O O Tc O O O O", "tags": "1000101111101001001100001010101011101111000010000101110001101010001001101211121122121222121222211212211122211212112222212111111212112122221111221111111111111111111111111111", "positions_angstrom": [[8.052, 2.375, 16.843], [2.773, 7.508, 6.247], [5.548, 6.995, 7.051], [3.584, 1.217, 7.992], [2.444, 1.553, 10.349], [3.217, 6.475, 8.757], [10.351, 5.098, 10.77], [3.023, 3.118, 12.359], [4.323, 10.245, 10.389], [4.354, 9.935, 12.021], [8.323, 2.506, 9.31], [2.497, 7.604, 7.846], [2.293, 1.694, 11.977], [8.548, 8.969, 6.089], [0.393, 4.509, 6.826], [9.363, 9.211, 11.832], [6.854, 7.806, 7.563], [10.115, 5.268, 9.188], [3.826, 1.107, 9.598], [3.909, 8.371, 12.212], [9.142, 8.653, 8.659], [6.147, 5.694, 6.289], [2.276, 0.732, 5.86], [8.913, 0.657, 7.626], [1.394, 4.634, 10.991], [10.33, 0.14, 5.482], [0.923, 1.484, 12.738], [8.212, 4.478, 7.533], [2.599, 6.709, 20.249], [4.796, 1.503, 5.71], [9.322, 3.99, 11.338], [2.027, 4.667, 6.779], [2.893, 6.916, 10.274], [10.209, 0.19, 9.982], [5.031, 2.114, 9.946], [0.05, 9.358, 9.08], [5.42, 3.662, 9.796], [3.151, 0.418, 12.628], [5.545, 10.075, 13.067], [1.372, 7.965, 12.443], [6.69, 4.342, 6.99], [7.545, 0.778, 5.366], [4.416, 7.71, 6.095], [2.776, 3.269, 6.37], [8.913, 0.112, 10.979], [5.593, 3.934, 8.132], [2.401, 5.958, 5.811], [9.656, 5.201, 7.641], [9.346, 6.672, 7.03], [8.526, 1.543, 11.717], [8.824, 0.057, 6.094], [2.933, 4.518, 11.556], [0.004, 8.028, 11.516], [0.716, 8.318, 10.078], [1.202, 10.078, 6.187], [2.55, 5.073, 8.267], [4.798, 6.534, 8.411], [9.948, 6.509, 11.496], [4.166, 4.518, 10.437], [6.364, 1.635, 6.123], [6.746, 3.76, 10.788], [6.475, 1.238, 7.705], [8.194, 2.944, 10.872], [3.366, 1.736, 6.476], [7.773, 1.135, 8.688], [0.888, 9.844, 7.777], [2.795, 7.289, 11.856], [8.456, 7.984, 7.355], [6.737, 3.186, 5.878], [3.095, 5.829, 12.529], [7.632, 0.048, 9.913], [1.851, 8.677, 5.594], [6.242, 0.87, 20.646], [4.557, 2.338, 25.208], [6.254, 9.981, 22.063], [8.047, 3.625, 21.417], [0.952, 8.741, 21.38], [2.806, 1.189, 25.633], [4.888, 9.684, 19.882], [8.334, 6.59, 14.007], [2.804, 10.255, 24.105], [6.31, 10.254, 24.104], [7.282, 10.006, 16.881], [4.557, 3.591, 23.627], [1.131, 1.856, 21.28], [6.309, 8.881, 25.574], [9.807, 8.88, 25.585], [8.068, 8.843, 23.622], [6.198, 7.534, 15.373], [2.805, 6.442, 25.634], [4.746, 8.998, 17.191], [4.557, 0.866, 23.818], [9.804, 5.0, 24.11], [8.056, 6.119, 23.814], [6.308, 1.189, 25.632], [2.886, 9.985, 21.838], [8.139, 8.685, 21.504], [4.556, 7.588, 25.205], [4.666, 3.585, 21.498], [1.049, 8.842, 23.622], [8.059, 3.593, 23.625], [4.322, 1.73, 20.757], [9.779, 7.672, 21.149], [5.531, 1.283, 15.692], [1.056, 0.87, 23.816], [2.804, 5.002, 24.112], [4.556, 6.116, 23.819], [2.601, 0.891, 20.226], [6.36, 4.913, 21.918], [6.308, 3.63, 25.58], [6.344, 2.441, 21.907], [8.059, 0.869, 23.813], [0.575, 3.494, 17.26], [9.727, 10.162, 21.904], [1.056, 3.591, 23.629], [2.803, 8.882, 25.573], [6.307, 6.441, 25.632], [8.059, 2.336, 25.207], [6.307, 5.002, 24.109], [6.156, 5.923, 19.972], [4.558, 8.841, 23.622], [7.847, 5.268, 16.376], [9.928, 10.453, 15.104], [9.976, 1.09, 20.185], [9.981, 3.207, 19.9], [8.816, 7.894, 16.416], [9.78, 4.623, 22.019], [8.058, 7.588, 25.205], [4.236, 6.88, 20.102], [9.802, 3.628, 25.583], [6.294, 9.042, 18.386], [9.284, 10.06, 16.819], [1.053, 7.589, 25.206], [4.939, 4.39, 19.743], [9.804, 6.437, 25.634], [9.807, 10.25, 24.107], [9.807, 1.185, 25.634], [1.054, 6.117, 23.818], [4.522, 8.521, 21.512], [2.259, 6.766, 17.077], [7.68, 9.759, 19.84], [1.02, 3.922, 21.242], [2.807, 3.631, 25.584], [1.056, 2.335, 25.211], [1.973, 7.995, 19.462], [2.76, 0.716, 18.169], [2.132, 2.747, 19.234], [1.353, 0.161, 14.34], [2.577, 7.391, 21.78], [8.115, 1.729, 20.576], [1.674, 1.452, 16.04], [5.75, 3.618, 17.108], [5.068, 9.612, 15.112], [1.666, 5.436, 20.025], [9.121, 4.028, 18.123], [2.023, 2.517, 17.406], [2.96, 9.569, 15.34], [3.264, 3.463, 16.837], [0.946, 10.158, 19.955], [7.76, 4.652, 19.669], [0.509, 8.755, 17.108], [6.344, 2.066, 17.002], [6.007, 1.29, 18.54], [7.748, 6.789, 15.556], [2.727, 9.192, 17.509], [6.712, 7.155, 18.482], [10.171, 5.998, 17.963], [0.581, 6.965, 16.859], [9.838, 0.849, 18.207], [0.29, 6.433, 15.298], [2.872, 4.403, 22.018], [6.415, 7.547, 21.308]]}, "structure_after_r2SCAN": {"cell_angstrom": [10.5, 10.5, 31.0], "elements": "O Si Si O O Si Si O O Si O O Si O O O O O Si O O O O O O O O O Si O O Si O O O Si Si O O O Si O O O Si O O Si O O Si Si Si O Si O O O O Si O O Si Si Si O Si Si O O O O Hf Hf O Hf Hf O O O Hf Hf O O O O O O O O O O Hf O O O Hf Hf Hf O O O O O O Hf O Hf O O O O O O O O O Hf Hf Hf O O O Hf O O O Hf O O Hf Hf Hf O O Hf O O Hf O O Hf O Hf O O O Yb O O O O Yb O Yb Tc O O O O O Tc O Tc Yb O O Tc O O O O", "tags": "1000101111101001001100001010101011101111000010000101110001101010001001101211121122121222121222211212211122211212112222212111111212112122221111221111111111111111111111111111", "positions_angstrom": [[8.29, 1.931, 16.178], [2.773, 7.508, 6.247], [5.548, 6.995, 7.051], [3.584, 1.217, 7.992], [2.544, 1.509, 10.333], [3.217, 6.475, 8.757], [10.374, 5.074, 10.76], [3.007, 3.083, 12.38], [4.411, 10.138, 10.198], [4.578, 9.855, 11.816], [8.319, 2.505, 9.314], [2.497, 7.604, 7.846], [2.448, 1.598, 11.96], [8.548, 8.969, 6.089], [0.393, 4.509, 6.826], [9.367, 9.181, 11.79], [6.854, 7.806, 7.563], [10.115, 5.268, 9.188], [3.898, 1.064, 9.553], [3.996, 8.337, 12.149], [9.142, 8.653, 8.659], [6.147, 5.694, 6.289], [2.276, 0.732, 5.86], [8.913, 0.657, 7.626], [1.404, 4.589, 10.978], [10.33, 0.14, 5.482], [1.098, 1.142, 12.639], [8.212, 4.478, 7.533], [3.054, 6.389, 19.674], [4.796, 1.503, 5.71], [9.326, 3.99, 11.335], [2.027, 4.667, 6.779], [2.886, 6.898, 10.274], [10.215, 0.186, 9.985], [5.092, 2.076, 9.939], [0.05, 9.358, 9.08], [5.429, 3.641, 9.797], [3.489, 0.406, 12.513], [5.883, 9.854, 12.7], [1.429, 8.074, 12.411], [6.69, 4.342, 6.99], [7.545, 0.778, 5.366], [4.416, 7.71, 6.095], [2.776, 3.269, 6.37], [8.914, 0.106, 10.979], [5.593, 3.934, 8.132], [2.401, 5.958, 5.811], [9.656, 5.201, 7.641], [9.346, 6.672, 7.03], [8.538, 1.541, 11.717], [8.824, 0.057, 6.094], [2.927, 4.477, 11.568], [0.024, 8.03, 11.485], [0.74, 8.31, 10.054], [1.202, 10.078, 6.187], [2.55, 5.073, 8.267], [4.798, 6.534, 8.411], [10.048, 6.496, 11.506], [4.166, 4.471, 10.456], [6.364, 1.635, 6.123], [6.748, 3.752, 10.799], [6.475, 1.238, 7.705], [8.197, 2.943, 10.876], [3.366, 1.736, 6.476], [7.773, 1.135, 8.688], [0.888, 9.844, 7.777], [2.84, 7.28, 11.846], [8.456, 7.984, 7.355], [6.737, 3.186, 5.878], [3.073, 5.816, 12.526], [7.637, 0.048, 9.911], [1.851, 8.677, 5.594], [6.685, 0.578, 20.079], [5.013, 2.052, 24.592], [6.741, 9.681, 21.47], [8.503, 3.313, 20.819], [1.414, 8.453, 20.773], [3.262, 0.904, 25.016], [5.277, 9.396, 19.386], [8.447, 5.831, 13.697], [3.26, 9.969, 23.488], [6.765, 9.968, 23.487], [7.558, 9.558, 16.34], [5.012, 3.305, 23.01], [1.619, 1.581, 20.684], [6.765, 8.595, 24.957], [10.263, 8.594, 24.968], [8.523, 8.557, 23.005], [6.393, 7.002, 14.964], [3.26, 6.156, 25.017], [4.988, 8.606, 16.76], [5.013, 0.58, 23.201], [10.26, 4.714, 23.493], [8.512, 5.833, 23.197], [6.763, 0.903, 25.015], [3.317, 9.683, 21.263], [8.572, 8.392, 20.899], [5.012, 7.302, 24.589], [5.121, 3.301, 20.91], [1.504, 8.556, 23.005], [8.515, 3.307, 23.008], [4.775, 1.458, 20.204], [10.234, 7.419, 20.535], [5.742, 0.723, 15.18], [1.511, 0.584, 23.2], [3.259, 4.716, 23.495], [5.011, 5.83, 23.202], [3.091, 0.589, 19.688], [6.811, 4.625, 21.31], [6.764, 3.344, 24.963], [6.807, 2.157, 21.302], [8.514, 0.583, 23.196], [0.878, 2.927, 16.579], [10.186, 9.886, 21.281], [1.511, 3.305, 23.013], [3.258, 8.596, 24.956], [6.762, 6.155, 25.015], [8.514, 2.05, 24.59], [6.762, 4.717, 23.492], [6.607, 5.579, 19.368], [5.013, 8.555, 23.005], [8.031, 4.76, 16.116], [10.19, 9.867, 14.662], [10.435, 0.782, 19.626], [10.42, 2.875, 19.344], [9.049, 7.382, 15.883], [10.218, 4.336, 21.417], [8.514, 7.302, 24.588], [4.695, 6.556, 19.554], [10.258, 3.342, 24.966], [6.589, 8.681, 17.87], [9.552, 9.572, 16.379], [1.509, 7.303, 24.589], [5.378, 4.083, 19.146], [10.259, 6.151, 25.017], [10.262, 9.964, 23.49], [10.262, 0.899, 25.018], [1.51, 5.831, 23.201], [4.966, 8.187, 20.944], [2.59, 6.24, 16.545], [8.065, 9.408, 19.232], [1.454, 3.634, 20.672], [3.262, 3.345, 24.968], [1.511, 2.05, 24.595], [2.432, 7.683, 18.89], [3.405, 0.407, 17.686], [2.531, 2.412, 18.565], [1.627, -0.455, 13.906], [3.01, 7.095, 21.199], [8.558, 1.408, 19.973], [1.926, 0.625, 15.767], [5.934, 3.09, 16.474], [5.321, 9.019, 14.666], [2.104, 5.125, 19.446], [9.471, 3.454, 17.52], [2.36, 2.009, 16.813], [3.237, 8.949, 14.875], [3.489, 2.894, 15.972], [1.434, 9.879, 19.325], [8.178, 4.281, 19.06], [0.767, 8.245, 16.674], [6.602, 1.578, 16.402], [6.399, 0.875, 17.987], [7.923, 6.232, 15.224], [2.956, 8.944, 17.03], [7.074, 6.806, 17.843], [10.525, 5.423, 17.313], [0.945, 6.482, 16.314], [10.121, 0.469, 17.678], [0.662, 6.12, 14.707], [3.322, 4.11, 21.411], [6.874, 7.25, 20.669]]}, "run_times": ["melt and quench of 2 cells with the learned potential PET-MAD, 64 runs (172 atoms): 3,918 to 6,129 s each on 4 vCPUs (AMD EPYC).", "r²SCAN relaxation in VASP, 125 runs (172 atoms): 1,512 to 23,569 s each on 16 vCPUs (AMD EPYC, Intel Xeon).", "HSE06 single point in VASP, 4 runs (172 atoms): 1,584 to 2,868 s each on 16 vCPUs (AMD EPYC).", "r²SCAN relaxation in VASP, with no result as it passed its time limit, 2 runs: 24,004 s each on 16 vCPUs (AMD EPYC)."]}